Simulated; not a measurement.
{"formula": "MgFe3Al9", "space_group": "C2/m", "property": "orbital make-up of the electronic states", "method": {"name": "r²SCAN, with Löwdin's projections of the states", "program": "our DFT code", "known_error": "In our tests on 61 crystals, our DFT code and VASP agreed within 0.05 eV on a centre and 1 point on a share nine times in ten, but another choice of orbitals often changes a share by 10 to 60% of itself, and typically moves a centre by 0.1 eV, or by 0.3 for an early metal's d and 0.7 for a metal's p."}, "notes": ["Our DFT code projects the states on free atoms' orbitals, made orthogonal by Löwdin's method, and our own script averages over energy, so counts and shares are approximate.", "A shell's centre is the mean energy of the middle 80% of its filled states, over all its element's atoms, and its marks are the means around their 10% and 90% points. Its count includes its share of the bonds, so a formally empty shell has one too.", "Energies are from the Fermi level, and states are counted down to −12 eV, or −17 for Al 3p. A shell may have gaps between its marks, so its centre is a mean and needn't be a level. Weight in a distant band can pull a mark far out, and the centre too.", "Densities of states are of both spins, and are converged to about 5%, except beside narrow peaks and in dips. Those at the Fermi level are averaged over about 0.1 eV, so beside a steep edge they take in its tail.", "The rest of the states lies in shells that aren't named, such as most elements' outer s, or in no orbital, as between the atoms. Most metals' empty p shells aren't projected on, so their neighbours' counts and shares take in part of that weight.", "The remaining notes are on the crystal's structure and ground state.", "r²SCAN puts the magnetic metals Cr, Fe and Co too low in energy beside many of their compounds, so one that has been made can seem unstable, most of all where that element is among its competing phases.", "r²SCAN can give a metal moments that are too large, or that the real one lacks, and can choose the wrong order."], "structure": {"cell": {"a": 4.969, "b": 12.4, "c": 6.656, "beta": 110.87}, "sites": [["Mg", "2a", 0, 0, 0], ["Fe", "2d", 0, 0.5, 0.5], ["Fe", "4e", 0.25, 0.25, 0], ["Al", "2c", 0, 0, 0.5], ["Al", "8j", 0.0922, 0.3894, 0.2121], ["Al", "8j", 0.172, 0.1759, 0.3358]], "relaxed_in": "r²SCAN", "starting_structure": "a calculated one from the Alexandria database"}, "values": {"filled_shells": {"Fe 3d": {"electrons_per_atom": 7.0, "centre_eV": -2.25, "lower_mark_eV": -4.1, "upper_mark_eV": -0.7}, "Al 3p": {"electrons_per_atom": 2.3, "centre_eV": -4.06, "lower_mark_eV": -8.3, "upper_mark_eV": -0.9}}, "states_at_the_fermi_level_per_eV_per_atom": 0.37, "mean_states_per_eV_per_atom_in_ranges_from_the_fermi_level": {"−1.5 to 0 eV": 0.55, "−0.3 to 0 eV": 0.46, "0 to 0.3 eV": 0.32, "0 to 1.5 eV": 0.4}, "shares_at_the_fermi_level_percent": {"Fe 3d": 49, "Al 3p": 35, "the rest": 17}, "states_at_the_fermi_level_per_eV_per_atom_of_its_element": {"Fe 3d": 0.79, "Al 3p": 0.19}}, "ground_state": {"method": "r²SCAN", "program": "our DFT code", "energy_above_hull_meV_per_atom": 40, "magnetic_order": "ferromagnetic"}, "notes_on_the_results": {"notes": ["Within 1.5 eV of the Fermi level the density of states, per eV and atom and averaged over about 0.1 eV, is highest (0.72) at −1.05 eV. Within 1.5 eV of the Fermi level it is lowest (0.30) at +0.15 eV."]}, "run_times": {"this_property": ["Our DFT code, r²SCAN single point with density of states (13 atoms, 384 k-points, 2,475-point k-mesh for the density of states, spin-polarised): 83 s on 16 vCPUs (AMD EPYC)."]}}